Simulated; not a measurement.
{"formula": "HfZr3O8", "space_group": "I-42m", "property": "lattice thermal conductivity", "of": {"temperature_K": 600}, "method": {"name": "the phonons' Boltzmann equation with three-phonon, four-phonon and isotope scattering, and wave-like tunnelling between branches, on forces from r²SCAN", "program": "The DFT code, phono3py 4.13 and FourPhonon 1.3, with our own scripts for the force constants", "known_error": "In our tests near 300 K, some in PBEsol, crystals that were too anharmonic for this method or had imaginary modes came out at 0.3 to 4 times the measured value."}, "notes": ["The conductivity is the ordered model's. Scattering by disorder is left out, so the disordered alloy's may be several times lower, above all where it mixes unlike masses.", "Wavevectors q are in the reciprocal axes of the conventional cell.", "The values leave out spin–orbit coupling.", "The remaining notes are on the crystal's structure and ground state.", "The gap in r²SCAN is typically 20 to 30% too narrow, by our tests."], "caution": "Some of these results are doubtful; see the notes after them.", "structure": {"cell": {"a": 5.084, "c": 10.444}, "sites": [["Hf", "2a", 0, 0, 0], ["Zr", "2b", 0, 0, 0.5], ["Zr", "4d", 0, 0.5, 0.25], ["O", "8i", 0.2487, 0.2487, 0.098], ["O", "8i", 0.2501, 0.2501, 0.8487]], "relaxed_in": "r²SCAN", "starting_structure": "an ordered model of a disordered alloy, made by putting other elements into a structure from the Materials Project or the Crystallography Open Database and relaxing it with the learned potential PET-OMat"}, "values": {"conductivity_W_per_m_K": null}, "ground_state": {"method": "r²SCAN", "program": "dft", "energy_above_hull_meV_per_atom": 32, "magnetic_order": "none"}, "notes_on_the_results": {"notes": ["The conductivity isn't settled, since at 600 K the calculated widths of its phonons are on average 12.7% of their frequencies, and we trust this perturbation theory only up to 8%. The fitted force constants give no imaginary phonon.", "The solution itself came to 2.32 W/(m K), as a mean over directions. That and the figures below may be far off, and count as no values. In our tests, crystals that were too anharmonic mostly came out at 0.4 to 0.9 times their measured conductivities, but CuI at 4 times. The force constants were fitted to the forces in 118 randomly displaced supercells, with Born charges found by perturbation theory with r²SCAN.", "By direction, the solution came to 2.45 W/(m K) in the plane of a and b, and 2.05 along c.", "The heat capacity is 3.40 MJ/(m³ K). In displacements as large as classical thermal motion's, the cubic forces are 17% of the harmonic ones. The strongest bonds set that figure, which says little of a loosely held atom. Over all the modes, most of which carry little heat, the phonons' widths are on average 12.7% of their frequencies. Four-phonon collisions make 20% of the scattering of those that carry the heat.", "Half of the heat is carried by phonons below 226 cm⁻¹, and nine tenths below 534, in a spectrum that reaches 740. Half is carried by free paths of over 0.61 nm, in modes that hold 13% of the heat capacity. Half is carried by phonons that are faster than 3.4 km/s, and half by those that live longer than 0.16 ps. These medians follow whichever modes still carry the heat, so more scattering can raise them.", "By frequency, in steps of 100 cm⁻¹ from zero, the shares of the heat are 29, 16, 15, 16, 10 and 11%, with 3% above 600. By branch, counted from the lowest at each wavevector, the first 6 carry 8, 11, 10, 2, 2 and 2%, and the other 30 together 64%.", "These are the 8 modes with the largest shares of the heat on this mesh of 810 wavevectors, each with its number of equivalent wavevectors, its frequency, speed and lifetime, and their joint share: branch 3 at q = (1/9, 0, 0), ×4, 58 cm⁻¹, 7.7 km/s, 2.8 ps, 3.7%; branch 2 at q = (1/9, 0, 1/5), ×8, 41 cm⁻¹, 4.9 km/s, 2.7 ps, 2.4%; branch 3 at q = (1/9, 0, 1/5), ×8, 59 cm⁻¹, 6.7 km/s, 1.3 ps, 2.2%; branch 3 at q = (0, 0, 1/5), ×2, 40 cm⁻¹, 6.2 km/s, 2.4 ps, 0.8%; branch 2 at q = (1/9, 0, 0), ×4, 22 cm⁻¹, 2.9 km/s, 4.0 ps, 0.8%; branch 1 at q = (2/9, 1/9, 1/5), ×16, 55 cm⁻¹, 4.3 km/s, 0.77 ps, 0.8%; branch 2 at q = (2/9, 0, 1/5), ×8, 51 cm⁻¹, 4.6 km/s, 1.3 ps, 0.8%; branch 1 at q = (1/9, 1/9, 1/5), ×8, 45 cm⁻¹, 4.9 km/s, 0.98 ps, 0.8%. The modes nearest Γ also stand for the longer waves that the mesh misses, so their shares, and those of the lowest frequencies, depend on the mesh. The four-phonon rates are sampled at random, so the lifetime and share of a mode that is scattered mostly that way can be far off.", "It would be 19% higher without four-phonon scattering, the same with one isotope of each element, and 2% lower by relaxation times, which treat every collision as resisting the flow. Tunnelling between modes gives 43% of it, or 1.0 W/(m K), which is left out of the shares of the heat above. Tunnelling isn't calculated again for any figure in grains, with one isotope or without four-phonon scattering. Our own correction for the longest sound waves, which phono3py's mesh samples poorly, gives 3% of the conductivity. In grains of 100 nm, whose walls scatter every phonon, it is 2.28 W/(m K), or 98% as much.", "At 600 K its phonons are strongly damped. Heat then also shifts their frequencies, which is left out, and can change the value by a third or more.", "A separate calculation of its harmonic spectrum, by frozen waves, found no imaginary mode at its own wavevectors."]}, "run_times": {"this_property": ["Drawing of randomly displaced supercells: 2 s on 4 vCPUs (AMD EPYC).", "r²SCAN single point, 38 runs: from 8 s (60 atoms, 2×2×2 k-mesh) to 16 s (60 atoms, 12 k-points) on 16 vCPUs (AMD EPYC), summing to 6.7 min.", "r²SCAN single point, 84 runs: from 12 s (36 atoms, 2×2×2 k-mesh) to 32 s (60 atoms, 6 k-points) on 4 vCPUs (AMD EPYC), summing to 30 min.", "r²SCAN DFPT permittivity and Born charges with their ground state (12 atoms, 75 k-points, 75-point k-mesh for the density and further k-points of its own for the field's response): 12 s on 4 vCPUs (AMD EPYC).", "phono3py and FourPhonon, phonon Boltzmann transport with three-phonon scattering and randomly sampled four-phonon processes, after a fit of force constants to given forces (12 atoms, 810 three-phonon q-points): 3.8 min on 16 vCPUs (Intel Xeon).", "Together these used 4.8 vCPU-hours."]}}